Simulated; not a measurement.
{"formula": "Y4Cu3Zn", "space_group": "Pmmm", "property": "optical response and colour of a metal", "method": {"name": "r²SCAN", "program": "dft", "known_error": "In our tests on 21 metals, its reflectance near 633 nm missed the measured one by 4 percentage points in the median, but by 19 to 28 in copper, TiN and AuAl₂, and in an earlier test by 38 in VN."}, "notes": ["The spectrum is that of independent particles, without local fields or spin–orbit coupling. The free electrons' damping isn't calculated, but taken as 0.1 eV. The transitions between bands are smeared by 0.1 eV, and their lifetimes, which would smooth peaks and dips, are left out.", "A reflectance is a flat surface's at normal incidence, and the colour is that of its mirror reflection in daylight. They and ε are means over polarisations. The film is free-standing and has that mean ε, and the sunlight is AM1.5G. The sphere is far smaller than the wavelength, and a value for a range is a mean over photon energy. The dip is the lowest clear local minimum from 390 to 750 nm, and its place is only rough.", "r²SCAN puts the filled d bands of Cu too high, so any transitions from them begin too low, in a true metal by some tenths of an eV.", "The lowest plasmon is taken as the first energy at which ε₁ rises through zero with an ε₂ under 2, or under 5 if that zero is sharp. The strongest peak of energy loss can lie far higher. Over 8 eV ε₁ often grazes zero, so the plasmon can be many eV wide, and another zero could have counted. Its energy hasn't been tested against measurement."], "values": {"unscreened_plasma_energy_of_free_electrons_eV": 4.22, "least_unscreened_plasma_energy_over_polarisations_eV": 3.9, "polarisation_of_plasmon_and_onset": "along a", "lowest_plasmon_eV": 12.2, "interband_onset_eV": null, "reflectance_percent": {"450 nm": 37, "550 nm": 40, "633 nm": 44, "650 nm": 46}, "permittivity_at_633_nm": {"ε1": -1.7, "ε2": 8.5}, "dip_in_reflectance": {"wavelength_nm": 410, "reflectance_percent": 33}, "interband_ε2": {"0.5 eV": 62, "0.75 eV": 45, "1 eV": 33, "1.25 eV": 15, "1.5 eV": 9.2, "2 eV": 8.4, "3 eV": 7.5, "5 eV": 7.4}, "plasmonic_quality_−ε1/ε2_at_633_nm": 0.21, "colour_CIELAB": {"L*": 70, "a*": 1, "b*": 4, "C*": 5}, "sunlight_absorbed_by_an_opaque_piece_percent": 41, "daylight_through_a_10_nm_film_percent": 44, "width_of_hyperbolic_range_eV": 0.0, "absorption_of_a_small_sphere_in_water_um2_per_um3": {"400 to 700 nm": 26, "700 to 1350 nm": 8.1}, "mean_interband_ε2_from_800_to_2500_nm": 31}, "structure": {"cell": {"a": 3.498, "b": 4.928, "c": 9.84}, "sites": [["Y", "1a", 0, 0, 0], ["Y", "1c", 0, 0, 0.5], ["Y", "2r", 0, 0.5, 0.245], ["Cu", "1f", 0.5, 0.5, 0], ["Cu", "2s", 0.5, 0, 0.2526], ["Zn", "1h", 0.5, 0.5, 0.5]], "relaxed_in": "r²SCAN", "starting_structure": "a calculated one from the Alexandria database"}, "ground_state": {"method": "r²SCAN", "program": "dft", "energy_above_hull_meV_per_atom": 18, "magnetic_order": "none"}, "notes_on_the_results": {"notes": ["The free electrons' plasma energy is 4.22 eV (4.6 along a, 4.1 along b and 3.9 along c). The plasmon is given for light polarised along a, where the crystal conducts best. That polarisation's ε₁ first rises through zero at 2.18 eV, but with an ε₂ of 8.9 that is too damped to count as a plasmon. The lowest zero that is sharp, or has little loss, is the plasmon at 12.20 eV.", "Up to 8 eV, the mean ε₂ of the transitions between bands has a local peak of 11 at 3.8 eV. For light polarised along a, the ε₂ of the transitions between bands is already over 1 at 0.3 eV, the lowest energy that is looked at, so no onset is given. A clear window, in which it stays under 1 just above the plasmon, is looked for only where the plasmon lies under 5 eV.", "The absorption of a small sphere of it in water has no strong, clear peak between 0.5 and 5 eV, but rises to 72 μm² per μm³ by 5 eV. The sphere's plasmon needs ε₁ near −3.5 and a small ε₂.", "From 4.02 eV to 4.13 eV, ε₁ is negative for one polarisation and positive for another, and that is the widest of several such stretches. But to count as hyperbolic it has to be larger in size than ε₂ in both, and no such range is 0.05 eV wide. Within that stretch it comes nearest at 4.10 eV, where ε is −0.30 + 10i along a, 0.08 + 11i along b and 0.37 + 11i along c."]}, "run_times": {"this_property": ["r²SCAN single point with independent-particle optics (8 atoms, 378 k-points, 189-point k-mesh for the optics, 128 bands, k·p interpolation between the k-points): 88 s on 4 vCPUs (AMD EPYC)."]}}